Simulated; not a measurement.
{"formula": "BaFeO3", "space_group": "P6_3/mmc", "property": "magnetic ground state among collinear orders", "method": {"name": "r²SCAN+U (U = 2.5 eV on Fe)", "program": "dft", "known_error": "On oxides and halides with a U in our tests, it told rightly whether a magnet has a net moment or is an antiferromagnet in 158 of 184, missed measured ordered moments by 0.3 μB on average, and gave an order to 10 of 11 that really have none. Its competing phases and elements may have used any of our builds. Put on one zero, their energies agreed within 0.13 meV per atom in nine of ten, but about one magnetic run in fifty ended in another state."}, "notes": ["The moments are spins alone, and a site's is that within a sphere whose radius is about 0.4 of its atom's shortest bond.", "A label such as O1 counts that element's sites, in the structure's order.", "A crystal with this formula and space group has been made, but this one began from another, predicted structure, and needn't have the same arrangement of atoms."], "caution": "Some of these results are doubtful; see the notes after them.", "values": {"magnetic_order": "antiferromagnetic", "kind_of_order_is_decided_in_this_method": true, "net_moment_μB_per_formula_unit": 0.0, "site_moments_μB": {"Fe": [3.46, -3.46], "O1": [0.05, -0.05]}, "list_of_orders": [{"order": "the ground state's order (spins opposed in all of the Fe–Fe pairs at 2.57 Å and none at 3.89 Å)", "energy_meV_per_magnetic_atom": -11.0}, {"order": "parallel spins", "energy_meV_per_magnetic_atom": 0}, {"order": "spins opposed in all of the Fe–Fe pairs at 2.57 Å and 1/3 at 3.89 Å", "energy_meV_per_magnetic_atom": 57}, {"order": "spins opposed in none of the Fe–Fe pairs at 2.57 Å and 1/3 at 3.89 Å", "energy_meV_per_magnetic_atom": 72}, {"order": "spins opposed in none of the Fe–Fe pairs at 2.57 Å and all at 3.89 Å", "energy_meV_per_magnetic_atom": 308}]}, "measured": ["Measured on BaFeO3 (cubic perovskite, Pm-3m): saturation moment per atom 0.7 μB (powder, in a saturating field, magnetisation)."], "structure": {"cell": {"a": 5.684, "c": 9.342}, "sites": [["Ba", "2a", 0, 0, 0], ["Ba", "2c", "1/3", "2/3", 0.25], ["Fe", "4f", "1/3", "2/3", 0.6122], ["O", "6g", 0.5, 0, 0], ["O", "6h", 0.816, 0.632, 0.25]], "relaxed_in": "r²SCAN+U (U = 2.5 eV on Fe)", "starting_structure": "a calculated one from the Alexandria database"}, "ground_state": {"method": "r²SCAN+U", "program": "dft", "energy_above_hull_meV_per_atom": 28}, "notes_on_the_results": {"notes": ["By their coarse meshes of k-points, the list's energies can be several meV off.", "The crystal lies 28 meV per atom above another structure of this formula, in space group R3m.", "Spins are opposed in all of the Fe–Fe pairs at 2.58 Å. The spins form (001) layers 2.1 to 2.6 Å apart, two up and two down. The pairs that O bridges at over 140° are Fe–O–Fe at 3.89 Å (180°), all parallel.", "This is the lowest state found from ten collinear starts. The list's distances and energies, per Fe, are from rougher runs with fewer k-points, on the structure relaxed from parallel spins. With the two compared states relaxed and with the full k-points, this state lies 11.2 meV per Fe below parallel spins. The list leaves out further states, from +154 up.", "The electrons with a U may settle in several states, and this is the lowest that a search found in this cell.", "The crystal comes out as a metal with its U, which suits insulators: a U favours moments, and an order of charges or orbitals that would open a gap can be missed."]}}